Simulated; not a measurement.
{"formula": "ScTi2O5", "space_group": "Cc", "property": "orbital make-up of the electronic states", "method": {"name": "r²SCAN+U (U = 1.4 eV on Ti), with Löwdin's projections of the states", "program": "our DFT code", "known_error": "In our tests on eleven compounds of Cr to Ni, VASP's U, which acts on other orbitals than our DFT code's, gave the d states 1 to 9 points more of the valence edge, in one made the lowest empty state another band's, and moved the d states' centre up by up to 0.4 eV and the anion's p down by up to 0.6 in the five where those were compared, while another choice of orbitals often changes a share by 10 to 60% of itself."}, "notes": ["Our DFT code projects the states on free atoms' orbitals, made orthogonal by Löwdin's method, and our own script averages over energy, so counts and shares are approximate.", "A shell's centre is the mean energy of the middle 80% of its filled states, over all its element's atoms, and its marks are the means around their 10% and 90% points. Its count includes its share of the bonds, so a formally empty shell has one too.", "What a shell has below the lowest energy that is counted, as in the 2s bands of N, O and F, is left out, so its count can be short.", "Energies are from the valence-band top, and states are counted down to −12 eV. A shell may have gaps between its marks, so its centre is a mean and needn't be a level. Weight in a distant band can pull a mark far out, and the centre too.", "The U lowers the filled states of the shell that it acts on and raises the empty ones, so these figures depend on its size.", "The shares of the highest filled and the lowest empty state are means over any states that are degenerate with them. Those within 0.3 eV can differ, since a flatter band nearby can outweigh that state.", "The rest of the states lies in shells that aren't named, such as most elements' outer s, or in no orbital, as between the atoms. Most metals' empty p shells aren't projected on, so their neighbours' counts and shares take in part of that weight.", "The d shell of Sc is wide enough to take in part of the neighbours' states, so its weight in the filled states can be too high.", "The remaining notes are on the crystal's structure and ground state.", "r²SCAN+U can choose the wrong magnetic order, or give one to a crystal that really has none.", "A U can give moments to a compound with one d electron that really has none, as it does the metal SrVO₃, and VO₂, whose ions really pair.", "With a U, an order of the d orbitals can distort a crystal far more than it really does."], "caution": "The crystal's structure or ground state is in some doubt; see the notes after the results.", "structure": {"cell": {"a": 10.246, "b": 5.257, "c": 7.182, "beta": 111.27}, "sites": [["Sc", "4a", 0, 0.0037, 0], ["Ti", "4a", 0.1308, 0.4928, 0.2175], ["Ti", "4a", 0.3664, 0.0014, 0.7769], ["O", "4a", 0.0739, 0.3414, 0.9331], ["O", "4a", 0.1972, 0.1568, 0.6645], ["O", "4a", 0.3073, 0.3276, 0.3299], ["O", "4a", 0.4158, 0.1449, 0.0501], ["O", "4a", 0.493, 0.2875, 0.7489]], "relaxed_in": "r²SCAN+U (U = 1.4 eV on Ti)", "starting_structure": "a calculated one from the Alexandria database"}, "values": {"filled_shells": {"Sc 3d": {"electrons_per_atom": 1.2, "centre_eV": -5.49, "lower_mark_eV": -6.9, "upper_mark_eV": -3.8}, "Ti 3d": {"electrons_per_atom": 2.0, "centre_eV": -4.73, "lower_mark_eV": -6.8, "upper_mark_eV": -0.2}, "O 2p": {"electrons_per_atom": 5.0, "centre_eV": -5.04, "lower_mark_eV": -6.7, "upper_mark_eV": -3.5}}, "shares_within_0.3_eV_of_the_valence_band_top_percent": {"Ti 3d": 86, "O 2p": 10, "Sc 3d": 3, "the rest": 1}, "shares_within_0.3_eV_of_the_conduction_band_bottom_percent": {"Ti 3d": 83, "O 2p": 9, "Sc 3d": 6, "the rest": 2}, "shares_of_the_highest_filled_state_percent": {"Ti 3d": 77, "O 2p": 17, "Sc 3d": 5, "the rest": 1}, "shares_of_the_lowest_empty_state_percent": {"Ti 3d": 83, "O 2p": 9, "Sc 3d": 6, "the rest": 3}, "other_spins_edge_below_the_valence_band_top_eV": 3.04, "other_spins_edge_above_the_conduction_band_bottom_eV": 0.1, "top_and_bottom_have_opposite_spins": false}, "ground_state": {"method": "r²SCAN+U", "program": "our DFT code", "energy_above_hull_meV_per_atom": 18, "magnetic_order": "ferromagnetic"}, "notes_on_the_results": {"notes": ["The remaining notes are on the crystal's structure and ground state.", "The crystal's relaxation began in space group C2/c with 16 atoms in the primitive cell, and didn't keep that symmetry.", "The electrons with a U may settle in several states, and this is the lowest that a search found in this cell."]}, "run_times": {"this_property": ["Our DFT code, r²SCAN+U single point with density of states (16 atoms, 245 k-points, 1,296-point k-mesh for the density of states, spin-polarised): 1.9 min on 16 vCPUs (AMD EPYC)."]}}